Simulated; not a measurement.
{"formula": "MgHf2Pt2", "space_group": "P4/mbm", "property": "Bader charges", "method": {"name": "r²SCAN, with Bader's analysis of the density", "program": "our DFT code", "known_error": "In our tests on over 100 crystals, our DFT code's and VASP's mean charges of an element differed by 0.01 e in the median, and by about 0.3 e at most, in perchlorates, where our DFT code's match a calculation with all the electrons."}, "notes": ["A Bader charge is not an oxidation state: in a salt it's usually smaller, and in an alloy it also counts how the atoms share the space.", "Our own script averages the atoms' charges, and gives any maximum of the density on a bond between two like atoms of a non-metal or metalloid to those atoms.", "Electrons between the atoms, as in an electride, count as an atom's unless the density has a maximum there.", "The values leave out spin–orbit coupling."], "structure": {"cell": {"a": 7.583, "c": 3.315}, "sites": [["Mg", "2a", 0, 0, 0], ["Hf", "4h", 0.1642, 0.6642, 0.5], ["Pt", "4g", 0.366, 0.866, 0]], "relaxed_in": "r²SCAN", "starting_structure": "a calculated one, made by putting other elements into a structure from the Materials Project or the Crystallography Open Database and relaxing it with the learned potential PET-OMat"}, "values": {"mean_charges_e": {"Mg": 1.44, "Hf": 1.68, "Pt": -2.4}, "mean_basin_volumes_Å3": {"Mg": 7.5, "Hf": 14.6, "Pt": 29.2}}, "ground_state": {"method": "r²SCAN", "program": "our DFT code", "energy_above_hull_meV_per_atom": 42, "magnetic_order": "none"}, "run_times": {"this_property": ["Our DFT code, r²SCAN single point with Bader charges (10 atoms, 450 k-points): 35 s on 4 vCPUs (AMD EPYC)."]}}